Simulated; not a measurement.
{"formula": "RbAgHfF6", "space_group": "P-31c", "property": "band gap", "method": {"name": "HSE06, without phonons or spin–orbit coupling, but for the values that name the coupling", "program": "dft"}, "notes": ["The change that spin–orbit coupling makes to the gap is from HSE06 made self-consistent with it."], "values": {"band_gap_eV": 5.37, "gap_type": "direct", "valence_top_at": "Γ", "conduction_bottom_at": "Γ", "least_direct_gap_eV": 5.37, "band_gap_with_spin_orbit_eV": 5.27, "least_direct_gap_with_spin_orbit_eV": 5.27}, "structure": {"cell": {"a": 6.095, "c": 11.169}, "sites": [["Rb", "2b", 0, 0, 0], ["Ag", "2c", "1/3", "2/3", 0.25], ["Hf", "2d", "2/3", "1/3", 0.25], ["F", "12i", 0.0558, 0.4014, 0.6484]], "relaxed_in": "r²SCAN", "starting_structure": "a calculated one from the Alexandria database"}, "ground_state": {"method": "r²SCAN", "program": "dft", "energy_above_hull_meV_per_atom": 46, "band_gap_eV": 3.85, "band_gap_with_spin_orbit_eV": 3.75, "magnetic_order": "none"}, "notes_on_the_results": {"on_the_method": {"known_error": "In our tests on ten ionic halides to which it gave 4 to 6 eV, HSE06 was 1.1 to 2.6 eV narrower than the measured band gap."}}, "run_times": {"this_property": ["HSE06 single point with band energies (18 atoms, 18 k-points, bands at 2 k-points): 18 s on 16 vCPUs (Intel Xeon).", "HSE06 single point (18 atoms, 12 k-points): 8 s on 16 vCPUs (Intel Xeon).", "HSE06+SOC single point (18 atoms, 12 k-points): 60 s on 16 vCPUs (Intel Xeon).", "Together these used 23 vCPU-minutes."]}}